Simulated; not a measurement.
{"formula": "Fe3Rh4In", "space_group": "P4/mmm", "property": "magnetocrystalline anisotropy and orbital moments", "method": {"name": "r²SCAN with spin–orbit coupling, in the projected form, by second variation, summed by tetrahedra", "program": "dft", "known_error": "On 20 ferromagnetic metals in our tests, given their measured structures and orders, it had the measured easy direction for 16 and the anisotropy constant within a factor of two for 10, but another order can reverse its sign. r²SCAN has no unique form for spins that can tilt. On 60 random magnets with small cells, in the DFT code but with smearing, older PAW data and coarser k-meshes, the spin–orbit part in its multicollinear form, which we trust less, differed from the projected form's by a median of 21%, and had the other sign for 6. In the projected form, second variation came within 10% of self-consistent runs for 56 of the 58 of those that had both."}, "notes": ["The anisotropy field is 2K/M, the magnetic hardness is √(K/μ₀M²), and the bound on the energy product is for a coercivity as large as that field.", "The anisotropy is for 0 K, and includes the dipolar energy. We haven't tested the orbital moments against measurements.", "An element's sites are numbered as they come in the structure.", "The remaining notes are on the crystal's structure and ground state.", "r²SCAN puts the magnetic metals Cr, Fe and Co too low in energy beside many of their compounds, so one that has been made can seem unstable, most of all where that element is among its competing phases.", "r²SCAN can give a metal moments that are too large, or that the real one lacks, and can choose the wrong order."], "caution": "Some of these results are doubtful; see the notes after them.", "structure": {"cell": {"a": 4.309, "c": 6.122}, "sites": [["Fe", "1a", 0, 0, 0], ["Fe", "1b", 0, 0, 0.5], ["Fe", "1c", 0.5, 0.5, 0], ["Rh", "4i", 0, 0.5, 0.2354], ["In", "1d", 0.5, 0.5, 0.5]], "relaxed_in": "r²SCAN", "starting_structure": "a calculated one from the Alexandria database"}, "values": {"anisotropy_constant_MJ_per_m3": 0.23, "anisotropy_energy_meV_per_magnetic_atom": 0.055, "easy_axis": "c", "direction_is_clear_of_the_k_point_error": true, "anisotropy_field_T": 0.42, "magnetic_hardness_parameter": 0.39, "bound_on_the_energy_product_kJ_per_m3": 322, "spin_magnetisation_T": 1.38, "orbital_moments_μB": {"spins along c": {"Fe1": 0.072, "Fe2": 0.077, "Fe3": 0.061, "Rh": 0.053}, "spins along a": {"Fe1": 0.062, "Fe2": 0.073, "Fe3": 0.054, "Rh": 0.051}}}, "ground_state": {"method": "r²SCAN", "program": "dft", "energy_above_hull_meV_per_atom": 18, "magnetic_order": "ferromagnetic"}, "notes_on_the_results": {"notes": ["Spin–orbit coupling is added to the collinear state by second variation. In r²SCAN the spin moments within atomic spheres are Fe1 3.43, Fe2 3.42, Fe3 3.47, Rh 0.88 μB. The magnetic atoms are taken to be those of Fe1, Fe2 and Fe3.", "The easy axis is c. Spins at right angles to it, along a, cost 0.055 meV per magnetic atom more, so K = 0.232 MJ/m³, to within about 0.040 from the k-points and how they are summed.", "In meV per magnetic atom, the energy along a less that along c is made of +0.049 from spin–orbit coupling in second variation with smearing, +0.015 from removing the smearing and −0.009 from the dipolar fields between the atoms (without a sample's shape). Half the change in each element's spin–orbit energy is Fe +0.167, Rh −0.129, In +0.007. That splits what two elements cause together equally between them, and would add up to the first part if second order were exact.", "Orbital moments are means over a site's atoms, projected on orthogonalised (Löwdin) atomic orbitals, in second variation, and positive where parallel to the atom's spin.", "The elements' parts nearly cancel, so second variation may be far off a self-consistent result.", "The dipolar part is summed over the spin density of the run without spin–orbit coupling. It leaves out each atom's field on itself, taking an atom to be all the points that lie nearest to it. With touching spheres as the atoms, it would be −0.008 meV per magnetic atom, in place of −0.009.", "In its projected form, r²SCAN sees the spin density only along the direction that is being tested, so a tilt of the spins away from that direction has no exchange field.", "The finest k-mesh has 3,456 points. The directions' energies are summed on it by tetrahedra, which have no smearing but converge more slowly with the k-mesh. The density, the spin and orbital moments and the elements' shares have a Gaussian smearing of 0.1 eV. The PAW data and the cutoff, of 561 eV, are the defaults of the DFT code.", "The remaining notes are on the crystal's structure and ground state.", "The ground state leaves out spin–orbit coupling, which is strong on Rh, and can change or remove the moments, and with them the order and any gap."]}, "run_times": {"this_property": ["r²SCAN single point (8 atoms, 432 k-points, spin-polarised): 42 s on 4 vCPUs (Intel Xeon).", "NumPy and SciPy, dipolar sum over the spin density: 6 s on 4 vCPUs (Intel Xeon).", "r²SCAN single point with force-theorem magnetic anisotropy, continued from the converged state (8 atoms, 432 k-points, 3,456-point k-mesh for the non-self-consistent bands, spin-polarised): 6.7 min on 4 vCPUs (Intel Xeon).", "Together these used 30 vCPU-minutes."]}}